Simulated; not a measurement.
{"formula": "Lu5In3", "space_group": "P6_3/mcm", "property": "relaxed structure and ground state", "method": {"name": "PBEsol", "program": "dft", "in_general": "The crystal is relaxed with density functional theory in a plane-wave PAW code, using PBEsol, a GGA functional, with spin. DFT starts from a learned potential's guess (PET-MAD or PET-OMat) where that lies near the starting structure, and from the starting structure too where the guess goes far. A few collinear magnetic orders are tried wherever a moment survives, and the relaxation keeps the starting symmetry unless such an order lowers it. All this is at 0 K, for perfectly ordered crystals, without zero-point energy, spin–orbit coupling, a Hubbard U or long-range dispersion forces."}, "structure": {"cell": {"a": 8.746, "c": 6.271}, "sites": [["Lu", "4d", "1/3", "2/3", 0], ["Lu", "6g", 0.2351, 0, 0.25], ["In", "6g", 0.5981, 0, 0.25]], "relaxed_in": "PBEsol", "starting_structure": "a calculated one from the Materials Project", "before_relaxation": {"space_group": "P6_3/mcm", "cell": {"a": 8.863, "c": 6.501}, "sites": [["Lu", "4d", "1/3", "2/3", 0], ["Lu", "6g", 0.2491, 0, 0.25], ["In", "6g", 0.6073, 0, 0.25]]}}, "values": {"volume_Å3_per_atom": 25.97, "density_g_per_cm3": 9.75, "formation_energy_eV_per_atom": -0.361, "band_gap_eV": 0.0, "magnetic_order": "none"}, "notes_on_the_results": {"notes": ["Relaxed Lu₅In₃: space group P6_3/mcm, 16 atoms in the primitive cell, 25.97 Å³ per atom, 9.75 g/cm³", "Neighbours: Lu1 has 6 In at 3.09 Å and 8 Lu (2 at 3.14 and 6 at 3.77 Å). Lu2 has 5 In (2 at 3.06, 1 at 3.18 and 2 at 3.46 Å) and 10 Lu (2 at 3.56, 4 at 3.75 and 4 at 3.77 Å). In has 9 Lu at 3.06 to 3.46 Å and 2 In at 3.57 Å.", "Formation energy: −0.361 eV per atom, from hcp Lu (space group P6_3/mmc) and tetragonal In (space group I4/mmm).", "Magnetism: no moments. No lower state came from starting with parallel or opposed spins.", "Band gap (PBEsol): none, so it is a metal. The density of states at the Fermi level, averaged over about 0.1 eV, is 1.18 per eV per atom."]}, "run_times": {"this_calculation": ["PBEsol single point, 14 runs (16 atoms): from 15 s to 1.7 min (both of those: 96 k-points, spin-polarised, light settings) on 4 vCPUs, summing to 11 min.", "PBEsol single point, 3 runs (spin-polarised, light settings): from 28 s (32 atoms, 48 k-points) to 51 s (16 atoms, 96 k-points) on 16 vCPUs, summing to 1.9 min.", "PBEsol relaxation (16 atoms, 150 k-points, 5 steps): 23 s on 16 vCPUs (Intel Xeon).", "PBEsol single point with band energies (16 atoms, 175 k-points, bands at 78 k-points): 17 s on 16 vCPUs (AMD EPYC).", "Together these used 86 vCPU-minutes."]}}